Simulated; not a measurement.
{"formula": "Tm4Zr3O12", "space_group": "P-1", "property": "band gap", "method": {"name": "HSE06, without phonons or spin–orbit coupling", "program": "our DFT code", "known_error": "In our tests on crystals other than halides to which it gave 4 to 6 eV, HSE06 missed 14 measured band gaps by 0.4 eV on average, nearly always too narrow, and 28 edges of absorption by as much, either way."}, "notes": ["HSE06's band edges were sought on its k-mesh, at points where the ground state's bands lie at or near their edges, and where its own levels pointed to a narrower gap. So a place that symmetry doesn't fix is usually taken from those bands, and is only rough.", "Real 4f levels can lie within the gap, and absorb light below it.", "Coordinates of k are in the reciprocal axes of the conventional cell.", "The remaining notes are on the crystal's structure and ground state.", "Tm is calculated as trivalent, with its 4f electrons held in the core, so their moment and levels are left out. Its PAW file is pslibrary's, regenerated with an added f projector that was set by agreement with VASP.", "Tm's empty 4f level may really lie below the conduction band, and narrow the gap."], "caution": "The crystal's structure or ground state is in some doubt; see the notes after the results.", "structure": {"cell": {"a": 6.259, "b": 6.296, "c": 6.446, "alpha": 99.84, "beta": 98.85, "gamma": 99.47}, "sites": [["Tm", "2i", 0.3057, 0.1352, 0.6107], ["Tm", "2i", 0.3889, 0.6989, 0.865], ["Zr", "1a", 0, 0, 0], ["Zr", "2i", 0.1506, 0.6045, 0.3267], ["O", "2i", 0.032, 0.677, 0.8908], ["O", "2i", 0.0796, 0.9192, 0.3106], ["O", "2i", 0.1741, 0.4292, 0.5747], ["O", "2i", 0.3162, 0.0689, 0.9399], ["O", "2i", 0.4162, 0.5819, 0.1783], ["O", "2i", 0.4155, 0.8137, 0.5679]], "relaxed_in": "r²SCAN", "starting_structure": "a calculated one from the Materials Project"}, "values": {"band_gap_eV": 5.85, "gap_type": "indirect", "valence_top_at": "near k = (0.05, 0.33, −0.28)", "conduction_bottom_at": "zone-boundary point k = (0.5, 0, 0)", "least_direct_gap_eV": 6.03, "least_direct_gap_at": "near k = (0.22, −0.05, 0.04)"}, "ground_state": {"method": "r²SCAN", "program": "our DFT code", "energy_above_hull_meV_per_atom": 0, "band_gap_eV": 4.73, "magnetic_order_without_4f_moments": "none"}, "notes_on_the_results": {"notes": ["The remaining notes are on the crystal's structure and ground state.", "Learned potentials relaxed some other structures of this formula and put them higher, and DFT didn't calculate them, so one may still be lower."]}, "run_times": {"this_property": ["Our DFT code, HSE06 single point with band energies (19 atoms, 3×3×3 k-mesh, bands at 9 k-points): 4.4 min on 16 vCPUs (Intel Xeon)."]}}